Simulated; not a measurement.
{"formula": "Ni4Cu5", "space_group": "I4/mmm", "property": "relaxed structure and formation energy", "method": {"name": "r²SCAN", "program": "dft", "known_error": "On magnetic metals in our tests, it missed measured formation enthalpies by 0.08 eV per atom and volumes by 2% on average. Its competing phases and elements may have used any of our builds. Put on one zero, their energies agreed within 0.13 meV per atom in nine of ten, but about one magnetic run in fifty ended in another state."}, "notes": ["A learned potential took the relaxation's first steps, and DFT finished it. No distortion of lower symmetry was looked for, except any that an order of spins or orbitals brings, so the crystal may be unstable against one.", "The hull is built from a list of measured and predicted phases of these elements, in the same method. Most of those were relaxed by a learned potential and then loosely by DFT, which in a few left the potential's cell as it was.", "In our tests the cohesive energies of 22 transition metals missed by 0.4 eV per atom on average, and a compound carries its elements' errors in proportion.", "The states at the Fermi level are averaged over about 0.1 eV.", "A label such as Cu1 counts that element's sites, in the structure's order.", "The formation energy is relative to ferromagnetic fcc Ni and fcc Cu.", "Our list of phases has no other structure of this formula, so none was compared."], "caution": "Some of these results are doubtful; see the notes after them.", "structure": {"cell": {"a": 7.461, "c": 3.551}, "sites": [["Ni", "8i", 0.3397, 0, 0], ["Cu", "2a", 0, 0, 0], ["Cu", "8h", 0.3325, 0.3325, 0]], "relaxed_in": "r²SCAN", "before_relaxation": {"source": "a calculated one from the Alexandria database", "space_group": "I4/mmm", "cell": {"a": 7.572, "c": 3.572}, "sites": [["Ni", "8i", 0.3388, 0, 0], ["Cu", "2a", 0, 0, 0], ["Cu", "8h", 0.3323, 0.3323, 0]]}}, "values": {"formation_energy_eV_per_atom": 0.044, "energy_above_hull_meV_per_atom": 44, "cohesive_energy_eV_per_atom": 4.19, "band_gap_eV": 0.0, "states_at_fermi_level_per_eV_per_atom": 0.59, "unenhanced_sommerfeld_coefficient_mJ_per_K2_per_mol_of_atoms": 1.39, "density_g_per_cm3": 9.28, "volume_Å3_per_atom": 10.98, "magnetic_order": "antiferromagnetic", "kind_of_order_is_decided_in_this_method": true, "net_moment_μB_per_formula_unit": 0.0, "dimensions_of_bonding": 3, "is_polar": false, "nearest_neighbours_Å": {"Ni–Ni": 2.39, "Ni–Cu": 2.48, "Cu–Cu": 2.49}, "neighbours": {"Ni": "5 Ni (1 at 2.39 and 4 at 2.45 Å) and 7 Cu (2 at 2.48, 4 at 2.52 and 1 at 2.53 Å) [cuboctahedron]", "Cu1": "8 Cu at 2.51 Å and 4 Ni at 2.53 Å [cuboctahedron]", "Cu2": "6 Ni (2 at 2.48 and 4 at 2.52 Å) and 6 Cu (2 at 2.49, 2 at 2.50 and 2 at 2.51 Å) [cuboctahedron]"}, "lowest_mixture_of_other_formulas": [{"formula": "Cu", "share_of_atoms": 0.556}, {"formula": "Ni", "share_of_atoms": 0.444}], "energy_above_that_mixture_meV_per_atom": 44}, "notes_on_the_results": {"notes": ["The relaxed crystal is itself among the listed phases, one from Alexandria.", "DFT often gives a metal weak moments that the real one lacks, so this one's may not be real.", "In its magnetic order, a distortion strains the crystal by up to 0.3%, which is averaged out in the structure that is given."]}, "run_times": {"relaxation_and_ground_state": ["The learned potential PET-OMat, first guess at the structure, which DFT may not use (9 atoms): 10 s on 4 vCPUs (AMD EPYC).", "r²SCAN single point, 8 runs: from 8 s (9 atoms, 81 k-points, spin-polarised) to 85 s (9 atoms, 1,296 k-points, spin-polarised) on 4 vCPUs, summing to 4.3 min.", "r²SCAN single point, 2 runs (18 atoms, spin-polarised): 20 s (324 k-points, light settings) and 65 s (648 k-points) on 16 vCPUs.", "r²SCAN relaxation, 2 runs (9 atoms, 375 k-points, spin-polarised, 5 steps): 15 to 26 s each on 4 vCPUs.", "r²SCAN relaxation (18 atoms, 648 k-points, spin-polarised, 5 steps): 94 s on 16 vCPUs (AMD EPYC).", "r²SCAN single point, 8 runs (spin-polarised, light settings): from 90 s (18 atoms, 324 k-points) to 30 min (36 atoms, 160 k-points) on 4 vCPUs, summing to 58 min.", "r²SCAN single point, 3 runs (spin-polarised, light settings): from 47 s (18 atoms, 324 k-points) to 1.9 min (9 atoms, 648 k-points) on 16 vCPUs (AMD EPYC), summing to 4.0 min.", "r²SCAN single point with band energies (18 atoms, 648 k-points, bands at 240 k-points, spin-polarised): 89 s on 16 vCPUs (AMD EPYC).", "Together these used 6.4 vCPU-hours."]}}